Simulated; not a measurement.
{"film": "amorphous Ga–Zn oxide (Ga:Zn = 5:1)", "defect": "one added H", "series": "Added H atoms in amorphous Ga–Zn oxide (Ga:Zn = 5:1), from site to site", "method": "Plane-wave PAW DFT in our DFT code, at the one k-point (¼, ¼, ¼) and at the film's own fixed lattice. r²SCAN found the structures, with the middle of a smooth cutoff at 330 eV in the searches and then at 540 eV. HSE06, DD-PBE0 and HISS are single points at those structures, at 510 eV. DD-PBE0 has 1/ε∞ = 0.309 of exact exchange, by the film's calculated ε∞, and HISS is a double range-separated hybrid. An even number of electrons was relaxed without spin, and then tested for a lower magnetic state in r²SCAN, but in the hybrids only at saddles with a narrow gap. \"HSE06, relaxed\" is no single point, but has each structure converged again in HSE06. At each charge DFT relaxed starting structures about the site, and for a full shell that stayed there a learned potential proposed more. The lowest form at the site was taken, which needn't be the lowest in the cell. Where hops were searched, it then settled, step by step, into any lower minimum that it reaches with its electrons kept, either over less than 0.2 eV or, if that minimum is no hop away, by a way no higher than its lowest hop. Values are for the settled form unless they say otherwise. H was searched throughout one sphere, of radius 3.5 Å about an O, so its forms lie at different places. At +1 it's a hydroxyl. At −1 it was searched as H⁻ on metal, and separately as a hydroxyl beside two electrons that metals trap within 4.2 Å of the H, and a level takes the lower of those in each method unless it says otherwise. That second search mostly began by drawing two metals together as the O between them made way. It had no learned potential, hops or settling, so how fast its form arises is unknown, and charge 0 wasn't started from it. A hop moves an O or H by over 1.5 Å to another site, or changes what an H is bonded to. It keeps any trapped electrons at every minimum and saddle on its way, and in r²SCAN has a barrier back of at least 0.15 eV. Its barrier is r²SCAN's highest saddle over the start, with no zero-point energy or correction for images. Where it has several, those within 0.1 eV of that one were tested too, and some lower ones, as where its prefactor is large. Its rate adds the waiting time over any of them that lengthens the wait by a quarter or more in some method. An untested one may still be the slowest. A rate is along that one way, and counts no time in any minimum but the start. A hop's end may fall further. A single hop may be undone, so these aren't the activation energies of diffusion. Climbing-image nudged elastic bands (NEBs) ran towards the likeliest neighbouring minima. A saddle was sought at each hump, and any that converged was relaxed down both sides, until saddles, or NEBs with no hump, joined the two ends, or a few rounds had run. The lowest hops found are given, with each sort of end in turn. Rates are from harmonic transition-state theory with quantum modes and no thermal expansion, times Skodje and Truhlar's tunnelling factor for a parabolic barrier. A prefactor is one saddle's rate divided by exp(−barrier/kT), so it includes the zero-point energy, which the barrier leaves out. Every method's rate has r²SCAN's prefactor, in which any other mode within 15 cm⁻¹ of zero counts as 15. The modes are the whole cell's, at the lower cutoff. Structures and charges are r²SCAN's. In, Ga and Zn count as bonded to O within 2.65, 2.35 and 2.5 Å, and to H within 2.45, 2.2 and 2.25. A bond to O is broken or made if it passes that by 0.15 Å on both sides. Coordinates are in Å from the O, the vacant site, the H or the middle of two H.", "film's_making": "The film is modelled by 8 cubic, periodic and stoichiometric cells of 174 atoms, with no surface and no hydrogen of their own. A learned potential cooled each from a melt, at 10 K/ps from 1,900 to 700 K, at no pressure. r²SCAN relaxed the cells to zero pressure, though a cube keeps a shear stress of about 1 GPa, and aged them: it put a vacancy (neutral, and +2) or a proton at each O, or a hydride beside each metal atom, relaxed, undid that and relaxed again, and kept any form that was over 0.04 eV lower with no O–O or metal–metal bond. A wider search can still find lower ones. A sputtered or ALD film isn't made so, and its structure may differ.", "known_errors": "At 34 sites r²SCAN's search was repeated with twice the effort and another seed. Of their 50 lowest barriers, 37 stayed within 0.05 eV. The rest moved by a median of 24%, and three several-fold, mostly as the defect began in another form. At the full cutoff and with opposite finite differences, 12 hops' r²SCAN prefactors moved by 0.08 of a decade (root mean square; 20%), but the harmonic approximation itself wasn't tested. Converged again in cells eight times as large, in r²SCAN at the lower cutoff, 61 barriers moved by 0.10 eV (root mean square; 12% of their mean), and most where the defect rearranges the film widely. Nine more had saddles whose filled level lay over r²SCAN's conduction edge or within 0.3 eV of it, and at least four of those ionised. Even with their electrons kept at the defect, the nine fell by 25% on average (17% in HSE06 at those structures), and two by over 75%. At the same structures, 31 r²SCAN barriers differed in VASP by 0.05 eV (root mean square; 6%). Against the RPA at the same structures, 36 barriers of defects with H were on average 12% lower in r²SCAN, and 7 to 8% in HSE06 and DD-PBE0, while HISS's scattered by 12%. For 24 of bare vacancies, the root mean square difference was 5% in HSE06 and DD-PBE0, 10% in r²SCAN and 14% in HISS. ", "lab_check": "We found no measurement of single hops in a film, or of H⁻'s, so only H⁺'s long-range diffusion was tested. For H⁺ in crystalline In₂O₃, HSE06's diffusivity at 450 °C was 6 times the measured one, within our bar of 30 times, but its activation energy was 44% (0.21 eV) too high, which misses our bar of 25%. In amorphous InGaZnO₄, HSE06's diffusivity (a geometric mean of eight cells) was off from four measured ones by a factor of 12 (from the logarithms' root mean square), within the bar of 30, being about 12 times too low at 100 °C and 19 times too high at 400. Its activation energy was 54% (0.44 eV) over the slope through those four, which misses the bar of 25%, and the other methods' were 46 to 68% over. The search was widened after the first comparison, in which HSE06 had a factor of 14 and 61%. The four are from one study, by way of a later paper's figure, of films rich in H whose ratio we took to be 1:1:1, and don't lie on one line: deuterium's slope up to 200 °C is 0.89 eV, and H's from 300 °C is 1.29. In crystalline ZnO, where we set no bar as measured slopes disagree, HSE06's diffusivity at 300 °C was about 85 times two measured ones, which traps may lower. Models of films' anneals and transistors' drift that were built on like calculations have missed their tests against measurements.", "cell": {"atoms": "Ga60 Zn12 O102", "side_Å": 12.83, "film's_density_g/cm³": 5.2}, "site": "cell 5, site 133, an O that was chosen at random, apart from its cell's others", "charges": [{"charge": "+1", "start": {"hydrogen_is": "a hydroxyl", "hydrogen": [{"nearest_O_Å": 0.971, "next_O_Å": 2.24, "between_those_O_Å": 2.76, "nearest_O's_metals": "Ga at 2.06 Å (6 O), Zn at 2.07 Å (4 O), Ga at 2.25 Å (5 O)", "Bader_charge_e": 0.57}]}, "search": "21 relaxations at neighbouring places, 32 NEBs and 47 saddles", "hops": [{"hop": "the proton moves to another O", "saddles_on_the_way": 3, "H_moves_Å": [5.63], "film's_change": {"furthest_move": "Zn by 0.94 Å", "move_over_0.5_Å": "1 Zn and 1 O", "bonds_broken": "2 Ga–O and 1 Zn–O", "bonds_made": "1 Ga–O and 1 Zn–O"}, "saddle": {"its_unstable_mode_moves_most": "H", "hydrogen": [{"nearest_O_Å": 1.185, "next_O_Å": 1.3, "between_those_O_Å": 2.49, "nearest_O's_metals": "Ga at 1.88 Å (4 O), Ga at 1.89 Å (4 O)", "Bader_charge_e": 0.6}], "atoms_within_3.5_Å_of_the_moving_H_xyz": "H 0.00 0.00 0.00; O 0.66 0.47 0.86; O -0.73 -0.46 -0.98; Zn -2.29 0.46 0.03; Zn 1.78 -1.52 -0.32; O 0.35 -2.26 0.70; Ga 1.19 2.10 0.09; Ga -0.30 0.06 2.44; Ga -0.65 1.02 -2.19; O 1.17 1.62 -1.69; O -1.42 2.07 -0.78; O -2.00 -0.03 1.83; Ga -0.76 -2.53 -0.80; O 3.18 -0.30 -0.63; O 0.73 -2.49 -2.03", "imaginary_wavenumber_cm⁻¹": 799}, "end": {"hydrogen_is": "a hydroxyl", "hydrogen": [{"nearest_O_Å": 0.975, "next_O_Å": 2.18, "between_those_O_Å": 2.99, "nearest_O's_metals": "Ga at 1.92 Å (4 O), Ga at 1.92 Å (4 O)", "Bader_charge_e": 0.63}]}, "end_over_the_start_eV": {"r²SCAN": 0.32, "HSE06": 0.35, "DD-PBE0": 0.34, "HISS": 0.35, "HSE06, relaxed": 0.35}, "barrier_eV": {"r²SCAN": 0.75, "HSE06": 0.83, "DD-PBE0": 0.87, "HISS": 0.96, "HSE06, relaxed": 0.83}, "barrier's_range_across_methods": {"eV": 0.2, "percent_of_their_mean": 24}, "zero-point_change_eV": -0.15, "rates": {"100 °C": {"prefactor_THz": 1400.0, "log10_of_the_rate_per_second": {"r²SCAN": 5.0, "HSE06": 4.0, "DD-PBE0": 3.4, "HISS": 2.3, "HSE06, relaxed": 3.9}, "range_in_decades": 2.7, "H's_rate_over_D's": 4.4}, "250 °C": {"prefactor_THz": 380.0, "log10_of_the_rate_per_second": {"r²SCAN": 7.3, "HSE06": 6.6, "DD-PBE0": 6.2, "HISS": 5.4, "HSE06, relaxed": 6.6}, "range_in_decades": 2.0, "H's_rate_over_D's": 2.9}, "400 °C": {"prefactor_THz": 200.0, "log10_of_the_rate_per_second": {"r²SCAN": 8.7, "HSE06": 8.1, "DD-PBE0": 7.8, "HISS": 7.1, "HSE06, relaxed": 8.1}, "range_in_decades": 1.5, "H's_rate_over_D's": 2.3}}}, {"hop": "the proton moves to another O", "saddles_on_the_way": 1, "H_moves_Å": [1.76], "film's_change": {"furthest_move": "O by 0.31 Å"}, "saddle": {"its_unstable_mode_moves_most": "H", "hydrogen": [{"nearest_O_Å": 1.185, "next_O_Å": 1.31, "between_those_O_Å": 2.41, "nearest_O's_metals": "Ga at 1.84 Å (4 O), Zn at 2.02 Å (4 O), Ga at 2.25 Å (5 O)", "Bader_charge_e": 0.61}], "atoms_within_3.5_Å_of_the_moving_H_xyz": "H 0.00 0.00 0.00; O -0.32 0.84 -0.77; O 0.91 -0.56 0.75; Ga 1.71 1.09 0.18; Zn 0.04 0.16 2.37; Zn 0.31 0.08 -2.54; O 0.73 1.96 1.51; O -1.82 -0.33 1.93; O 1.98 -0.65 -1.78; Ga -1.00 2.55 -0.74; Ga -1.95 -2.10 1.38; Ga 1.89 -2.37 -1.28; O -2.48 -2.13 -0.34; O 2.37 1.82 -1.47; Zn -1.19 -2.77 -1.61; O 0.45 -3.36 -0.60; O -0.52 -1.62 -3.00; O -0.35 -2.71 2.16", "imaginary_wavenumber_cm⁻¹": 1109}, "end": {"hydrogen_is": "a hydroxyl", "hydrogen": [{"nearest_O_Å": 0.976, "next_O_Å": 2.22, "between_those_O_Å": 3.11, "nearest_O's_metals": "Ga at 1.88 Å (4 O), Zn at 2.16 Å (5 O), Ga at 2.27 Å (6 O)", "Bader_charge_e": 0.62}]}, "end_over_the_start_eV": {"r²SCAN": 0.02, "HSE06": 0.05, "DD-PBE0": 0.05, "HISS": 0.05, "HSE06, relaxed": 0.05}, "barrier_eV": {"r²SCAN": 0.79, "HSE06": 0.8, "DD-PBE0": 0.81, "HISS": 0.83, "HSE06, relaxed": 0.79}, "barrier's_range_across_methods": {"eV": 0.04, "percent_of_their_mean": 5}, "zero-point_change_eV": -0.12, "rates": {"100 °C": {"prefactor_THz": 1400.0, "log10_of_the_rate_per_second": {"r²SCAN": 4.5, "HSE06": 4.4, "DD-PBE0": 4.1, "HISS": 4.0, "HSE06, relaxed": 4.5}, "range_in_decades": 0.5, "H's_rate_over_D's": 6.0}, "250 °C": {"prefactor_THz": 340.0, "log10_of_the_rate_per_second": {"r²SCAN": 6.9, "HSE06": 6.8, "DD-PBE0": 6.7, "HISS": 6.6, "HSE06, relaxed": 6.9}, "range_in_decades": 0.4, "H's_rate_over_D's": 3.3}, "400 °C": {"prefactor_THz": 170.0, "log10_of_the_rate_per_second": {"r²SCAN": 8.3, "HSE06": 8.3, "DD-PBE0": 8.1, "HISS": 8.0, "HSE06, relaxed": 8.3}, "range_in_decades": 0.3, "H's_rate_over_D's": 2.6}}}, {"hop": "the proton moves to another O", "saddles_on_the_way": 2, "H_moves_Å": [1.73], "film's_change": {"furthest_move": "O by 0.67 Å", "move_over_0.5_Å": "2 O", "bonds_broken": "3 Ga–O", "bonds_made": "2 Ga–O"}, "saddle": {"its_unstable_mode_moves_most": "H", "hydrogen": [{"nearest_O_Å": 1.16, "next_O_Å": 1.35, "between_those_O_Å": 2.44, "nearest_O's_metals": "Ga at 1.90 Å (4 O), Ga at 1.96 Å (4 O), Zn at 2.21 Å (4 O)", "Bader_charge_e": 0.61}], "atoms_within_3.5_Å_of_the_moving_H_xyz": "H 0.00 0.00 0.00; O -1.02 0.14 0.53; O 1.33 -0.21 -0.01; Zn 0.72 0.97 1.60; Ga -1.39 -1.77 0.22; Ga 2.00 1.33 -0.90; O 0.16 -2.37 1.05; O 0.50 1.79 -1.95; O 1.31 2.44 0.53; Ga -2.63 1.12 0.29; Ga 1.92 -2.12 0.53; O -1.86 -1.71 -1.52; O 0.85 0.41 3.33", "imaginary_wavenumber_cm⁻¹": 937}, "end": {"hydrogen_is": "a hydroxyl", "hydrogen": [{"nearest_O_Å": 0.989, "next_O_Å": 2.06, "between_those_O_Å": 2.99, "nearest_O's_metals": "Ga at 1.94 Å (4 O), Ga at 2.08 Å (4 O), Zn at 2.14 Å (4 O)", "Bader_charge_e": 0.62}]}, "end_over_the_start_eV": {"r²SCAN": 0.29, "HSE06": 0.35, "DD-PBE0": 0.39, "HISS": 0.45, "HSE06, relaxed": 0.35}, "barrier_eV": {"r²SCAN": 0.87, "HSE06": 0.94, "DD-PBE0": 1.0, "HISS": 1.09, "HSE06, relaxed": 0.94}, "barrier's_range_across_methods": {"eV": 0.23, "percent_of_their_mean": 24}, "zero-point_change_eV": -0.15, "rates": {"100 °C": {"prefactor_THz": 1400.0, "log10_of_the_rate_per_second": {"r²SCAN": 3.4, "HSE06": 2.5, "DD-PBE0": 1.7, "HISS": 0.4, "HSE06, relaxed": 2.4}, "range_in_decades": 3.1, "H's_rate_over_D's": 4.9}, "250 °C": {"prefactor_THz": 340.0, "log10_of_the_rate_per_second": {"r²SCAN": 6.2, "HSE06": 5.5, "DD-PBE0": 4.9, "HISS": 4.0, "HSE06, relaxed": 5.5}, "range_in_decades": 2.2, "H's_rate_over_D's": 3.1}, "400 °C": {"prefactor_THz": 170.0, "log10_of_the_rate_per_second": {"r²SCAN": 7.7, "HSE06": 7.2, "DD-PBE0": 6.8, "HISS": 6.0, "HSE06, relaxed": 7.2}, "range_in_decades": 1.7, "H's_rate_over_D's": 2.4}}}]}, {"charge": "−1", "start": {"hydrogen_is": "H on metal", "hydrogen": [{"nearest_O_Å": 2.564, "its_metals": "Ga at 1.55 Å (3 O)", "Bader_charge_e": -0.41}]}, "search": "22 relaxations at neighbouring places, 25 NEBs and 22 saddles", "ionising": "It can give electrons to the conduction band, as it becomes a hydroxyl. In r²SCAN the lowest such way found has its top 1.78 eV over the start. That is only an upper bound, and has no rate, since the band lies well over its true edge at this k-point.", "hops": [{"hop": "H moves among the metals", "saddles_on_the_way": 3, "H_moves_Å": [4.18], "film's_change": {"furthest_move": "Ga by 0.99 Å", "move_over_0.5_Å": "3 Ga and 1 O", "bonds_broken": "3 Ga–O and 1 Zn–O", "bonds_made": "5 Ga–O and 1 Zn–O"}, "saddle": {"its_unstable_mode_moves_most": "H", "hydrogen": [{"nearest_O_Å": 1.886, "its_metals": "Ga at 1.49 Å (3 O)", "Bader_charge_e": -0.29}], "atoms_within_3.5_Å_of_the_moving_H_xyz": "H 0.00 0.00 0.00; Ga 0.68 -0.56 -1.20; O -0.26 0.70 1.73; O -2.46 0.78 -0.33; Ga -1.73 1.68 1.16; Ga 1.50 0.23 2.21; O -0.75 -0.51 -2.55; Ga -1.70 1.07 -2.03; O 1.58 -2.13 -1.07; O 1.65 0.59 -2.28; O 2.09 -1.34 1.50; O -0.58 2.48 -1.97; O -2.40 -2.48 -0.25; Ga -1.88 -2.51 1.48", "imaginary_wavenumber_cm⁻¹": 53}, "end": {"hydrogen_is": "H on metal", "hydrogen": [{"nearest_O_Å": 2.416, "its_metals": "Ga at 1.71 Å (4 O), Ga at 1.81 Å (4 O)", "Bader_charge_e": -0.47}]}, "end_over_the_start_eV": {"r²SCAN": 0.19, "HSE06": 0.22, "DD-PBE0": 0.23, "HISS": 0.32, "HSE06, relaxed": 0.21}, "barrier_eV": {"r²SCAN": 1.07, "HSE06": 1.07, "DD-PBE0": 1.07, "HISS": 1.19, "HSE06, relaxed": 1.06}, "barrier's_range_across_methods": {"eV": 0.13, "percent_of_their_mean": 12}, "zero-point_change_eV": -0.01, "rates": {"100 °C": {"prefactor_THz": 1.5, "log10_of_the_rate_per_second": {"r²SCAN": -2.3, "HSE06": -2.3, "DD-PBE0": -2.3, "HISS": -3.9, "HSE06, relaxed": -2.2}, "range_in_decades": 1.7, "H's_rate_over_D's": 1.0}, "250 °C": {"prefactor_THz": 1.5, "log10_of_the_rate_per_second": {"r²SCAN": 1.9, "HSE06": 1.9, "DD-PBE0": 1.8, "HISS": 0.7, "HSE06, relaxed": 1.9}, "range_in_decades": 1.2, "H's_rate_over_D's": 1.0}, "400 °C": {"prefactor_THz": 1.5, "log10_of_the_rate_per_second": {"r²SCAN": 4.2, "HSE06": 4.2, "DD-PBE0": 4.1, "HISS": 3.2, "HSE06, relaxed": 4.2}, "range_in_decades": 1.0, "H's_rate_over_D's": 1.0}}}, {"hop": "from H on metal to a hydroxyl", "saddles_on_the_way": 2, "H_moves_Å": [4.42], "film's_change": {"furthest_move": "Ga by 1.09 Å", "move_over_0.5_Å": "5 Ga, 11 O and 1 Zn", "bonds_broken": "8 Ga–O and 3 Zn–O", "bonds_made": "8 Ga–O and 2 Zn–O"}, "saddle": {"its_unstable_mode_moves_most": "H", "hydrogen": [{"nearest_O_Å": 1.374, "next_O_Å": 2.55, "between_those_O_Å": 3.24, "nearest_O's_metals": "Ga at 1.80 Å (4 O), Zn at 1.96 Å (4 O)", "its_metals": "Ga at 1.63 Å (3 O), Zn at 2.13 Å (4 O)", "Bader_charge_e": 0.03}], "atoms_within_3.5_Å_of_the_moving_H_xyz": "H 0.00 0.00 0.00; O -1.33 -0.16 -0.30; Ga 1.22 -0.08 1.08; Zn -0.45 -0.95 -1.85; Ga -1.59 1.62 -0.25; O 0.15 0.74 2.44; O 1.31 -1.74 -1.36; O 1.08 -1.78 1.98; O -0.41 2.61 -1.29; O 2.41 1.09 -1.50; Zn -0.54 -1.03 2.98; Ga 2.85 -0.73 -1.39; O -0.67 0.52 -3.17; O 2.94 0.53 1.63; Ga 1.32 2.53 -1.87; O -1.89 2.54 1.38", "imaginary_wavenumber_cm⁻¹": 984}, "end": {"hydrogen_is": "a hydroxyl", "hydrogen": [{"nearest_O_Å": 0.973, "next_O_Å": 2.0, "between_those_O_Å": 2.92, "nearest_O's_metals": "Ga at 1.86 Å (4 O), Zn at 2.03 Å (4 O)", "Bader_charge_e": 0.61}], "trapped_electrons": {"of_the_highest_filled_level": "Ga with 3 O has 31% (and gains 0.94 e), Ga with 4 O has 9% (and gains 0.22 e)", "closest_of_those_metals": "Ga–Ga at 2.48 Å, against 3.12 in the perfect film"}}, "end_over_the_start_eV": {"r²SCAN": 0.56, "HSE06": 0.46, "DD-PBE0": 0.47, "HISS": 0.54, "HSE06, relaxed": 0.46}, "barrier_eV": {"r²SCAN": 1.87, "HSE06": 1.88, "DD-PBE0": 1.91, "HISS": 1.96, "HSE06, relaxed": 1.88}, "barrier's_range_across_methods": {"eV": 0.09, "percent_of_their_mean": 5}, "zero-point_change_eV": -0.02, "rates": {"100 °C": {"prefactor_THz": 44.0, "log10_of_the_rate_per_second": {"r²SCAN": -11.7, "HSE06": -11.8, "DD-PBE0": -12.1, "HISS": -12.9, "HSE06, relaxed": -11.7}, "range_in_decades": 1.2, "H's_rate_over_D's": 2.6}, "250 °C": {"prefactor_THz": 28.0, "log10_of_the_rate_per_second": {"r²SCAN": -4.6, "HSE06": -4.7, "DD-PBE0": -4.9, "HISS": -5.5, "HSE06, relaxed": -4.7}, "range_in_decades": 0.9, "H's_rate_over_D's": 1.9}, "400 °C": {"prefactor_THz": 23.0, "log10_of_the_rate_per_second": {"r²SCAN": -0.7, "HSE06": -0.7, "DD-PBE0": -0.9, "HISS": -1.4, "HSE06, relaxed": -0.7}, "range_in_decades": 0.7, "H's_rate_over_D's": 1.7}}}]}], "note_on_the_runs": "A run of rough relaxations has up to four, with the time of all and the steps of the longest.", "run_times": ["rough r²SCAN relaxations of a search, in our DFT code, 12 runs (175 atoms): 118 to 1,838 s each on 4 vCPUs (AMD EPYC, Intel Xeon).", "rough r²SCAN bands, with their saddles and descents, in our DFT code, 56 runs (175 atoms): 340 to 5,606 s each on 4 vCPUs (AMD EPYC, Intel Xeon).", "rough r²SCAN bands, with their saddles and descents, in our DFT code (175 atoms): 656 s on 8 vCPUs (AMD EPYC).", "r²SCAN saddle search and single point, in our DFT code, 6 runs (175 atoms): 196 to 804 s each on 8 vCPUs (AMD EPYC, Intel Xeon).", "single points in HSE06, DD-PBE0, HISS, with the search for lower states, in our DFT code, 6 runs (175 atoms): 1,115 to 1,921 s each on 16 vCPUs (AMD EPYC 9755, Intel Xeon 6975P-C, Intel Xeon Platinum 8488C).", "HSE06 saddle search and single point, in our DFT code, 2 runs (175 atoms): 1,324 to 1,918 s each on 16 vCPUs (AMD EPYC 9755).", "r²SCAN relaxation and single point, in our DFT code, 5 runs (175 atoms): 161 to 657 s each on 8 vCPUs (AMD EPYC, Intel Xeon).", "HSE06 relaxation and single point, in our DFT code, 2 runs (175 atoms): 21 to 23 s each on one H100.", "the whole cell's rough r²SCAN force constants, by finite differences, in our DFT code, 3 runs (175 atoms): 5,259 to 7,602 s each on 16 vCPUs (AMD EPYC, AMD EPYC 9755).", "HSE06 relaxation and single point, in our DFT code, 3 runs (175 atoms): 458 to 1,150 s each on 16 vCPUs (AMD EPYC 9755, AMD EPYC 9R45).", "single points in HSE06, DD-PBE0, HISS, with the search for lower states, in our DFT code, 4 runs (175 atoms): 38 to 45 s each on one H100.", "HSE06 saddle search and single point, in our DFT code, 3 runs (175 atoms): 26 to 31 s each on one H100.", "the whole cell's rough r²SCAN force constants, by finite differences, in our DFT code, 4 runs (175 atoms): 168 to 190 s each on one H100."]}